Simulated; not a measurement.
{"formula": "Pb2AcFeO6", "space_group": "R3", "property": "electric field gradients and quadrupole couplings", "method": {"name": "r²SCAN+U (U = 2.5 eV on Fe)", "program": "dft", "known_error": "In our tests on 74 crystals, none a known magnet or with a U, 83 quadrupole couplings lay typically 10% from the measured ones, but small ones can be far off, and in four salts with nearly degenerate d orbitals Fe's Mössbauer splittings were mostly 1.6 to 3 times too large."}, "notes": ["The gradients are for atoms at rest. Vzz is the tensor's principal value of largest size. A coupling is the size of eQVzz/h, for the isotope's tabulated quadrupole moment Q (Stone, IAEA, INDC(NDS)-0833, 2021). A site's number counts its element's sites in the structure's order.", "Spin–orbit coupling is left out, which can move the gradients at and beside Pb. In our tests it moved some heavy elements' by next to nothing, and Bi's in Bi₂Se₃ by over half.", "The gradients are those of the magnetic state, whose order, uneven filling of the orbitals or slight distortion can give a site a gradient or an asymmetry that the structure's symmetry forbids. Where it makes a site's atoms differ, the largest is given. An NQR line leaves out the hyperfine field of that order, which would split it.", "The remaining notes are on the crystal's structure and ground state.", "In our tests on oxides, the gap in r²SCAN with a U missed measured ones by 0.5 eV on average, and was about as often too wide as too narrow.", "r²SCAN+U can choose the wrong magnetic order, or give one to a crystal that really has none."], "caution": "Some of these results are doubtful; see the notes after them.", "values": {"sites": {"Pb1": {"Vzz_1e21_V_per_m2": 6.17, "asymmetry": 0.0}, "Pb2": {"Vzz_1e21_V_per_m2": 15.9, "asymmetry": 0.0}, "Fe": {"Vzz_1e21_V_per_m2": 0.61, "asymmetry": 0.02}, "Ac": {"Vzz_1e21_V_per_m2": 9.0, "asymmetry": 0.0}, "O1": {"Vzz_1e21_V_per_m2": 7.28, "asymmetry": 0.43, "Vzz_axis": "towards a neighbouring Pb", "isotope": "17O", "quadrupole_coupling_size_MHz": 4.51, "highest_NQR_line_MHz": 1.31}, "O2": {"Vzz_1e21_V_per_m2": 3.68, "asymmetry": 0.97, "isotope": "17O", "quadrupole_coupling_size_MHz": 2.28, "highest_NQR_line_MHz": 0.605}}}, "structure": {"cell": {"a": 5.71, "c": 16.256}, "sites": [["Pb", "3a", 0, 0, 0], ["Pb", "3a", 0, 0, 0.4696], ["Fe", "3a", 0, 0, 0.6893], ["Ac", "3a", 0, 0, 0.2113], ["O", "9b", 0.0385, 0.7364, 0.6056], ["O", "9b", 0.0669, 0.3346, 0.7532]], "relaxed_in": "r²SCAN+U (U = 2.5 eV on Fe)", "starting_structure": "a calculated one from the Alexandria database"}, "ground_state": {"method": "r²SCAN+U", "program": "dft", "energy_above_hull_meV_per_atom": 163, "magnetic_order": "antiferromagnetic"}, "notes_on_the_results": {"notes": ["By Löwdin's projections, O1's p orbital along the axis of Vzz holds 1.53 electrons, and the two across it 1.73 each on average; O2's p orbital along the axis of Vzz holds 1.60 electrons, and the two across it 1.71 each on average. These counts move charge from anions to cations, so they compare only between sites with like neighbours, and to about 0.03 electron. In our tests an imbalance of under 0.2 electron followed the gradient poorly.", "We haven't compared a gradient at Pb1, Pb2 and Ac with measurement, so the known error doesn't cover it.", "Where the asymmetry is near 1, Vzz's sign and axis say little."]}, "run_times": {"this_property": ["r²SCAN+U single point with electric field gradients (20 atoms, 200 k-points, spin-polarised): 4.4 min on 16 vCPUs (Intel Xeon).", "r²SCAN+U single point (20 atoms, 200 k-points, spin-polarised): 4.3 min on 16 vCPUs (Intel Xeon).", "Together these used 2.3 vCPU-hours."]}}